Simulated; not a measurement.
{"formula": "LaCu2Al3", "space_group": "Cmcm", "property": "optical response and colour of a metal", "method": {"name": "r²SCAN", "program": "dft", "known_error": "In our tests on 21 metals, its reflectance near 633 nm missed the measured one by 4 percentage points in the median, but by 19 to 28 in copper, TiN and AuAl₂, and in an earlier test by 38 in VN."}, "notes": ["The spectrum is that of independent particles, without local fields or spin–orbit coupling. The free electrons' damping isn't calculated, but taken as 0.1 eV. The transitions between bands are smeared by 0.1 eV, and their lifetimes, which would smooth peaks and dips, are left out.", "A reflectance is a flat surface's at normal incidence, and the colour is that of its mirror reflection in daylight. They and ε are means over polarisations. The film is free-standing and has that mean ε, and the sunlight is AM1.5G. The sphere is far smaller than the wavelength, and a value for a range is a mean over photon energy.", "r²SCAN puts the filled d bands of Cu too high, so any transitions from them begin too low, in a true metal by some tenths of an eV. r²SCAN misplaces the f levels of La, so the transitions from or to them are unreliable.", "The lowest plasmon is taken as the first energy at which ε₁ rises through zero with an ε₂ under 2, or under 5 if that zero is sharp. The strongest peak of energy loss can lie far higher. Over 8 eV ε₁ often grazes zero, so the plasmon can be many eV wide, and another zero could have counted. Its energy hasn't been tested against measurement."], "structure": {"cell": {"a": 10.465, "b": 8.061, "c": 5.078}, "sites": [["La", "4c", 0, 0.1643, 0.25], ["Cu", "8e", 0.2979, 0, 0], ["Al", "4c", 0, 0.5681, 0.25], ["Al", "8g", 0.1946, 0.777, 0.25]], "relaxed_in": "r²SCAN", "starting_structure": "a calculated one from the Alexandria database"}, "values": {"unscreened_plasma_energy_of_free_electrons_eV": 2.41, "least_unscreened_plasma_energy_over_polarisations_eV": 2.07, "polarisation_of_plasmon_and_onset": "along c", "lowest_plasmon_eV": 13.79, "interband_onset_eV": null, "reflectance_percent": {"450 nm": 57, "550 nm": 56, "633 nm": 59, "650 nm": 59}, "permittivity_at_633_nm": {"ε1": -2.0, "ε2": 25}, "interband_ε2": {"0.5 eV": 53, "0.75 eV": 61, "1 eV": 59, "1.25 eV": 41, "1.5 eV": 32, "2 eV": 24, "3 eV": 18, "5 eV": 8.4}, "plasmonic_quality_−ε1/ε2_at_633_nm": 0.08, "colour_CIELAB": {"L*": 80, "a*": 2, "b*": 0, "C*": 2}, "sunlight_absorbed_by_an_opaque_piece_percent": 39, "daylight_through_a_10_nm_film_percent": 20, "width_of_hyperbolic_range_eV": 0.0, "absorption_of_a_small_sphere_in_water_um2_per_um3": {"400 to 700 nm": 13, "700 to 1350 nm": 3.9}, "mean_interband_ε2_from_800_to_2500_nm": 50}, "ground_state": {"method": "r²SCAN", "program": "dft", "energy_above_hull_meV_per_atom": 47, "magnetic_order": "none"}, "notes_on_the_results": {"notes": ["The free electrons' plasma energy is 2.41 eV (2.1 along a, 2.2 along b and 2.9 along c). The plasmon is given for light polarised along c, where the crystal conducts best. That polarisation's ε₁ first rises through zero at 0.54 eV, but with an ε₂ of 45 that is too damped to count as a plasmon. The lowest zero that is sharp, or has little loss, is the plasmon at 13.79 eV.", "For light polarised along c, the ε₂ of the transitions between bands is already over 1 at 0.3 eV, the lowest energy that is looked at, so no onset is given. A clear window, in which it stays under 1 just above the plasmon, is looked for only where the plasmon lies under 5 eV.", "At 633 nm, by axis, ε is −6.8 + 21i along a, −0.46 + 24i along b and 1.2 + 30i along c. Depending on the polarisation, it reflects 61% along a, 57% along b and 59% along c, a contrast of 4 points.", "The absorption of a small sphere of it in water has no strong, clear peak between 0.5 and 5 eV, but rises to 64 μm² per μm³ by 5 eV. The sphere's plasmon needs ε₁ near −3.5 and a small ε₂.", "From 0.96 eV to 1.99 eV, ε₁ is negative for one polarisation and positive for another, and that is the widest of several such stretches. But to count as hyperbolic it has to be larger in size than ε₂ in both, and no such range is 0.05 eV wide. Within that stretch it comes nearest at 1.10 eV, where ε is −18 + 63i along a, 2.3 + 48i along b and 12 + 43i along c.", "The remaining notes are on the crystal's structure and ground state.", "The crystal lies 47 meV per atom above another structure of this formula, one built by analogy with a form of TbCu₂Al₃, in space group P6/mmm."]}, "run_times": {"this_property": ["r²SCAN single point with independent-particle optics (12 atoms, 288 k-points, 144-point k-mesh for the optics, 146 bands, k·p interpolation between the k-points): 3.4 min on 4 vCPUs (Intel Xeon)."]}}